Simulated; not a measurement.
{"formula": "Co6NiPt12", "space_group": "R-3", "property": "magnetic ground state among collinear orders", "method": {"name": "r²SCAN", "program": "dft", "known_error": "On metals of V to Ni other than oxides and halides in our tests, it told rightly whether a magnet has a net moment or is an antiferromagnet in 82 of 96, made strong magnets' net moments 14% too large on average, and gave moments to 13 of 22 that have no magnetic order. Its competing phases and elements may have used any of our builds. Put on one zero, their energies agreed within 0.13 meV per atom in nine of ten, but about one magnetic run in fifty ended in another state."}, "notes": ["The moments are spins alone, and a site's is that within a sphere whose radius is about 0.4 of its atom's shortest bond.", "A label such as Pt1 counts that element's sites, in the structure's order.", "The values with spin–orbit coupling rest on a further run, with no atom moved and the spins started along c. All the others leave it out.", "Moments that are too large can reverse the polarisation's sign, as they do in iron.", "r²SCAN puts the magnetic metals Cr, Fe and Co too low in energy beside many of their compounds, so one that has been made can seem unstable, most of all where that element is among its competing phases.", "In our tests r²SCAN made most magnetic metals' net moments too large, a few by over half. A weak moment can be several times too large, and even a large one may not be real."], "caution": "Some of these results are doubtful; see the notes after them.", "values": {"magnetic_order": "ferromagnetic", "kind_of_order_is_decided_in_this_method": true, "net_moment_μB_per_formula_unit": 17.54, "magnetisation_T": 0.77, "site_moments_μB": {"Co": 2.2, "Ni": 0.92, "Pt1": 0.37, "Pt2": 0.37}, "spin_polarisation_at_fermi_level_percent": -47, "with_spin_orbit": {"sizes_of_spin_moments_μB": {"Co": 2.17, "Ni": 0.88, "Pt": 0.35}, "net_spin_moment_μB_per_formula_unit": 17.08}, "without_it_on_the_same_k_points": {"sizes_of_spin_moments_μB": {"Co": 2.21, "Ni": 0.92, "Pt": 0.37}, "net_spin_moment_μB_per_formula_unit": 17.62}, "list_of_orders": [{"order": "parallel spins", "energy_meV_per_magnetic_atom": 0}, {"order": "spins opposed in 1/6 of the Co–Co pairs at 2.66 Å and 1/3 at 2.72 Å (0.7 μB on Ni)", "energy_meV_per_magnetic_atom": 89}, {"order": "spins opposed in 2/3 of the Co–Co pairs at 2.66 Å and none at 2.72 Å", "energy_meV_per_magnetic_atom": 100}, {"order": "spins opposed in 1/3 of the Co–Co pairs at 2.66 Å and all at 2.72 Å", "energy_meV_per_magnetic_atom": 107}, {"order": "spins opposed in all of the Co–Co pairs at 2.66 Å and all at 2.72 Å", "energy_meV_per_magnetic_atom": 134}]}, "structure": {"cell": {"a": 11.77, "c": 6.614}, "sites": [["Co", "18f", 0.0344, 0.284, 0.3333], ["Ni", "3a", 0, 0, 0], ["Pt", "18f", 0.0133, 0.1415, 0.6644], ["Pt", "18f", 0.0676, 0.5591, 0.6713]], "relaxed_in": "r²SCAN", "starting_structure": "a calculated one from the Alexandria database"}, "ground_state": {"method": "r²SCAN", "program": "dft", "energy_above_hull_meV_per_atom": 49}, "notes_on_the_results": {"notes": ["By their coarse meshes of k-points, the list's energies can be several meV off.", "The polarisation is averaged over about 0.1 eV, and is negative since it favours the minority spin.", "This is the lowest state found from 12 collinear starts. The list's distances and energies, per Co or Ni atom, are from rougher runs with fewer k-points, on the structure relaxed from parallel spins. With the two compared states relaxed and with the full k-points, the best other state of short period (spins opposed in 2/3 of the pairs at 2.66 Å and none at 2.72 Å) lies 84 meV per Co or Ni atom higher. An order that turns over less often, as with two layers up and two down, or unevenly, as with one spin in four, lies closer to parallel spins, at +79 meV per Co or Ni atom with the full k-points, but isn't counted as the best other state. The list leaves out further states, from +119 up."]}}